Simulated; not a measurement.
{"formula": "Mn20Si12C", "space_group": "P2/m", "property": "plasma frequency and Fermi velocity", "method": {"name": "r²SCAN", "program": "The DFT code and BoltzTraP2 26.3.1", "known_error": "In our tests on 28 metals, its plasma frequencies missed the measured ones by 13% in the median and were mostly too high, most of all in the magnets Fe and FeSn, at 1.7 and 2.6 times the measured."}, "notes": ["BoltzTraP2 interpolated the bands from 7920 irreducible k-points. The sums over the Fermi surface are at 300 K, without spin–orbit coupling. The plasma frequency is Drude's, unscreened. All electrons are taken to have one mean free path λ, which isn't calculated. Correlations that make electrons heavier are left out.", "These are the figures of the magnetic order that is given, and can change much with that order.", "The remaining notes are on the crystal's structure and ground state.", "r²SCAN can give a metal moments that are too large, or that the real one lacks, and can choose the wrong order.", "r²SCAN's large moments on Mn made several metals' volumes over 5% too large in our tests."], "structure": {"cell": {"a": 4.816, "b": 12.028, "c": 6.952, "beta": 90.02}, "sites": [["Mn", "2i", 0, 0.3303, 0], ["Mn", "2j", 0.5, 0.3358, 0], ["Mn", "2k", 0, 0.1643, 0.5], ["Mn", "2l", 0.5, 0.1687, 0.5], ["Mn", "2m", 0.2427, 0, 0.2367], ["Mn", "2n", 0.2546, 0.5, 0.7424], ["Mn", "4o", 0.2442, 0.1181, 0.8803], ["Mn", "4o", 0.2488, 0.3792, 0.3804], ["Si", "2m", 0.2656, 0, 0.5939], ["Si", "2n", 0.2427, 0.5, 0.1003], ["Si", "4o", 0.2515, 0.2985, 0.7015], ["Si", "4o", 0.2617, 0.2016, 0.2014], ["C", "1a", 0, 0, 0]], "relaxed_in": "r²SCAN", "starting_structure": "a calculated one from the Materials Project"}, "values": {"plasma_frequency_eV": 2.56, "rms_fermi_velocity_1e5_m_per_s": 2.6, "resistivity_times_mean_free_path_1e-16_ohm_m2": 22.9, "lowest_plasma_frequency_eV": 2.1, "highest_plasma_frequency_eV": 3.17, "resistivity_times_mean_free_path_along_best_axis_1e-16_ohm_m2": 15.1, "resistivity_times_mean_free_path_along_worst_axis_1e-16_ohm_m2": 32.2, "spin_polarisation_of_current_percent": 56}, "ground_state": {"method": "r²SCAN", "program": "dft", "energy_above_hull_meV_per_atom": 3, "magnetic_order": "ferromagnetic"}, "notes_on_the_results": {"notes": ["The plasma frequency is 3.17 eV along a, 2.28 along c and 2.10 along b, with a root mean square of 2.56.", "The resistivity times λ is 15.1 × 10⁻¹⁶ Ω m² at 2° from a, 29.5 at 2° from the normal to the ab plane and 32.2 along b, with a harmonic mean of 22.9.", "The mean plasma frequency is 2.26 eV for the majority spin and 1.21 eV for the minority spin, which add in squares. In these sums the two spins have 0.17 and 0.28 states per eV and atom, with root-mean-square velocities of 3.72 and 1.55 × 10⁵ m/s. With one relaxation time, the current's spin polarisation is 56%, in favour of the majority spin."]}, "run_times": {"this_property": ["r²SCAN single point with band energies, 79 runs (33 atoms, 210 k-points, spin-polarised): from 2.0 min (bands at 189 k-points) to 5.0 min (bands at 188 k-points) on 16 vCPUs (Intel Xeon), summing to 4.7 h.", "BoltzTraP2, band interpolation and Boltzmann transport, 5 runs (33 atoms): from 4 s (26 bands, 62 irreducible k-points) to 58 s (26 bands, 2,922 irreducible k-points) on 4 vCPUs (AMD EPYC), summing to 81 s.", "BoltzTraP2, band interpolation and Boltzmann transport (33 atoms, 27 bands, 7,920 irreducible k-points): 3.7 min on 32 vCPUs (AMD EPYC).", "Together these used 77 vCPU-hours."]}}